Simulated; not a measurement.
{"formula": "TiV2Ga2", "space_group": "P4/mbm", "property": "magnetocrystalline anisotropy and orbital moments", "method": {"name": "r²SCAN with spin–orbit coupling, in the projected form, by second variation, summed by tetrahedra, without the spins' canting", "program": "dft", "known_error": "On 20 ferromagnetic metals in our tests, given their measured structures and orders, it had the measured easy direction for 16 and the anisotropy constant within a factor of two for 10, but another order can reverse its sign. r²SCAN has no unique form for spins that can tilt. On 60 random magnets with small cells, in the DFT code but with smearing, older PAW data and coarser k-meshes, the spin–orbit part in its multicollinear form, which we trust less, differed from the projected form's by a median of 21%, and had the other sign for 6."}, "notes": ["In the calculated order, spins are parallel out to 3.27 Å, and opposed in all of the V–V pairs at 3.33 Å and in half at 3.56 Å. The real crystal's pattern can be another.", "The anisotropy is for 0 K, and includes the dipolar energy. We haven't tested the orbital moments against measurements.", "The remaining notes are on the crystal's structure and ground state.", "r²SCAN can give a metal moments that are too large, or that the real one lacks, and can choose the wrong order."], "caution": "The crystal's structure or ground state is in some doubt; see the notes after the results.", "values": {"anisotropy_constant_MJ_per_m3": -0.059, "anisotropy_energy_meV_per_magnetic_atom": -0.014, "easy_plane_at_right_angles_to": "c", "direction_is_clear_of_the_k_point_error": true, "orbital_moments_μB": {"spins along c": {"Ti": -0.006, "V": -0.021}, "spins along a": {"Ti": -0.006, "V": -0.022}}}, "structure": {"cell": {"a": 6.797, "c": 3.268}, "sites": [["Ti", "2a", 0, 0, 0], ["V", "4h", 0.1733, 0.6733, 0.5], ["Ga", "4g", 0.372, 0.872, 0]], "relaxed_in": "r²SCAN", "starting_structure": "a calculated one from the Alexandria database"}, "ground_state": {"method": "r²SCAN", "program": "dft", "energy_above_hull_meV_per_atom": 99, "magnetic_order": "antiferromagnetic"}, "notes_on_the_results": {"notes": ["Spin–orbit coupling is added to the collinear state by second variation. In r²SCAN the spin moments within atomic spheres are Ti ±0.52 and 0.00; V ±1.40 μB. The magnetic atoms are taken to be those of V.", "The spins lie in the plane at right angles to c. Along c they cost 0.0140 meV per magnetic atom more, so K = −0.059 MJ/m³, to within about 0.003 from the k-points and how they are summed.", "In meV per magnetic atom, the energy along a less that along c is made of −0.0292 from spin–orbit coupling in second variation with smearing, +0.0015 from removing the smearing and +0.0137 from the dipolar fields between the atoms (without a sample's shape). Half the change in each element's spin–orbit energy is Ti +0.0005, V −0.0248, Ga −0.0048. That splits what two elements cause together equally between them, and would add up to the first part if second order were exact.", "Orbital moments are means over a site's atoms, projected on orthogonalised (Löwdin) atomic orbitals, in second variation, and positive where parallel to the atom's spin.", "The dipolar part is summed over the spin density of the run without spin–orbit coupling. It leaves out each atom's field on itself, taking an atom to be all the points that lie nearest to it. With touching spheres as the atoms, it would be +0.0123 meV per magnetic atom, in place of +0.0137.", "In its projected form, r²SCAN sees the spin density only along the direction that is being tested, so a tilt of the spins away from that direction has no exchange field. Symmetry lets the spins cant when they lie along some of these directions. The projected form leaves out the energy of that canting, which can exceed the whole anisotropy, and reverse its sign.", "The finest k-mesh has 1,296 points. The directions' energies are summed on it by tetrahedra, which have no smearing but converge more slowly with the k-mesh. The density, the spin and orbital moments and the elements' shares have a Gaussian smearing of 0.1 eV. The PAW data and the cutoff, of 429 eV, are the defaults of the DFT code.", "The remaining notes are on the crystal's structure and ground state.", "In its magnetic order, a distortion shifts atoms by up to 0.02 Å, which is averaged out in the structure that is given."]}, "run_times": {"this_property": ["r²SCAN single point (20 atoms, 162 k-points, spin-polarised): 48 s on 8 vCPUs (Intel Xeon).", "NumPy and SciPy, dipolar sum over the spin density: 14 s on 8 vCPUs (Intel Xeon).", "r²SCAN single point with force-theorem magnetic anisotropy, continued from the converged state (20 atoms, 162 k-points, 1,296-point k-mesh for the non-self-consistent bands, spin-polarised): 11 min on 8 vCPUs (Intel Xeon).", "Together these used 94 vCPU-minutes."]}}